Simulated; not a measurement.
{"series": "The ions of YH₃₋ₙ(vinyl)ₙ, in the gas", "what_changes": "the number of H ligands that vinyl replaces, n", "about": "These values are gathered from the members' own records, and the series may have further members that aren't given here. A pair of members is compared in the methods that have both. The methods disagree on it if two put it in opposite orders, each by more than any stated margin, and it's otherwise too close to tell if one is within that margin. Signs are counted likewise. A percentage is null where the mean size is within the margin. Agreement between methods doesn't show that they're right.", "quantities": [{"quantity": "the vertical ionisation energy, in eV", "methods_and_checks": ["Single points in PySCF, in a triple-zeta basis with diffuse functions (quadruple zeta for CCSD(T)), on ωB97X-D3(BJ) structures, with a shared spin–orbit shift and, unless the value is vertical, zero-point energy. A member may never have been made. The check that follows covers only the members that are marked as within it. On 24 measured vertical ionisation energies of transition metals' compounds (d⁰ and d¹⁰ halides and oxides, metallocenes and two carbonyls), ωB97M-V is off by a mean of 0.22 eV (2.3%), which passes the limit of 5% that was set beforehand, as do its trends."], "members": [{"member": "YH3", "ωB97M-V": 9.6, "PBE0-D3(BJ)": 9.22, "r²SCAN-D4": 9.03, "B2GP-PLYP-D3(BJ)": 9.44, "CCSD(T)": 9.58}, {"member": "YH(vinyl)2", "note": "YH(vinyl)2 has 2 further Y–C contacts at a bonding distance (2.62 Å) and 2 further Y–H contacts at a bonding distance (2.32, 2.33 Å).", "ωB97M-V": 9.0, "PBE0-D3(BJ)": 8.54, "r²SCAN-D4": 8.27, "B2GP-PLYP-D3(BJ)": 8.83, "CCSD(T)": 8.91}, {"member": "Y(vinyl)3", "note": "Y(vinyl)3 has 3 further Y–C contacts at a bonding distance (2.63, 2.64 Å) and 3 further Y–H contacts at a bonding distance (2.33, 2.35 Å).", "ωB97M-V": 8.87, "PBE0-D3(BJ)": 8.4, "r²SCAN-D4": 8.09, "B2GP-PLYP-D3(BJ)": 8.62, "CCSD(T)": 8.8}], "agreement": {"margin": 0.05, "all methods": {"on_each_member's_sign": {"agree": 3, "disagree": 0}, "on_each_pair's_order": {"agree": 3, "disagree": 0}}, "PBE0-D3(BJ) against ωB97M-V": {"on_each_member's_sign": {"agree": 3, "disagree": 0}, "on_each_pair's_order": {"agree": 3, "disagree": 0}, "mean_difference": -0.437, "mean_absolute_difference_as_percent_of_the_mean_size": 4.8, "mean_absolute_difference_in_changes_between_members_as_percent_of_their_mean_size": 12.3}, "r²SCAN-D4 against ωB97M-V": {"on_each_member's_sign": {"agree": 3, "disagree": 0}, "on_each_pair's_order": {"agree": 3, "disagree": 0}, "mean_difference": -0.693, "mean_absolute_difference_as_percent_of_the_mean_size": 7.6, "mean_absolute_difference_in_changes_between_members_as_percent_of_their_mean_size": 28.8}, "B2GP-PLYP-D3(BJ) against ωB97M-V": {"on_each_member's_sign": {"agree": 3, "disagree": 0}, "on_each_pair's_order": {"agree": 3, "disagree": 0}, "mean_difference": -0.193, "mean_absolute_difference_as_percent_of_the_mean_size": 2.1, "mean_absolute_difference_in_changes_between_members_as_percent_of_their_mean_size": 12.3}, "CCSD(T) against ωB97M-V": {"on_each_member's_sign": {"agree": 3, "disagree": 0}, "on_each_pair's_order": {"agree": 3, "disagree": 0}, "mean_difference": -0.06, "mean_absolute_difference_as_percent_of_the_mean_size": 0.7, "mean_absolute_difference_in_changes_between_members_as_percent_of_their_mean_size": 9.6}}}, {"quantity": "the adiabatic ionisation energy, in eV", "methods_and_checks": ["Single points in PySCF, in a triple-zeta basis with diffuse functions (quadruple zeta for CCSD(T)), on ωB97X-D3(BJ) structures, with a shared spin–orbit shift and, unless the value is vertical, zero-point energy. A member may never have been made. Each ion has the lowest form that any start reached. Other isomers weren't searched for, and may lie lower. The check that follows covers only the members that are marked as within it. On 23 measured adiabatic ionisation energies of transition metals' compounds (small oxides, carbonyls, Cp compounds and three monofluorides), ωB97M-V is off by a mean of 0.22 eV (2.9%), which passes the limit of 5% that was set beforehand, as do its trends."], "members": [{"member": "YH3", "note": "YH3⁺ has 1 new H–H contact at a bonding distance (0.78 Å). So this value isn't comparable with an intact ion's.", "ωB97M-V": 7.47, "PBE0-D3(BJ)": 7.31, "r²SCAN-D4": 7.27, "B2GP-PLYP-D3(BJ)": 7.4, "CCSD(T)": 7.56}, {"member": "YH(vinyl)2", "note": "YH(vinyl)2 has 2 further Y–C contacts at a bonding distance (2.62 Å) and 2 further Y–H contacts at a bonding distance (2.32, 2.33 Å). YH(vinyl)2⁺ has 1 new C–C contact at a bonding distance (1.43 Å). So this value isn't comparable with an intact ion's.", "ωB97M-V": 5.57, "PBE0-D3(BJ)": 5.22, "r²SCAN-D4": 5.27, "B2GP-PLYP-D3(BJ)": 5.5, "CCSD(T)": 5.65}, {"member": "Y(vinyl)3", "note": "Y(vinyl)3 has 3 further Y–C contacts at a bonding distance (2.63, 2.64 Å) and 3 further Y–H contacts at a bonding distance (2.33, 2.35 Å). Y(vinyl)3⁺ has 1 new C–C contact at a bonding distance (1.43 Å). So this value isn't comparable with an intact ion's.", "ωB97M-V": 5.2, "PBE0-D3(BJ)": 4.82, "r²SCAN-D4": 4.87, "B2GP-PLYP-D3(BJ)": 5.12, "CCSD(T)": 5.28}], "agreement": {"margin": 0.05, "all methods": {"on_each_member's_sign": {"agree": 3, "disagree": 0}, "on_each_pair's_order": {"agree": 3, "disagree": 0}}, "PBE0-D3(BJ) against ωB97M-V": {"on_each_member's_sign": {"agree": 3, "disagree": 0}, "on_each_pair's_order": {"agree": 3, "disagree": 0}, "mean_difference": -0.297, "mean_absolute_difference_as_percent_of_the_mean_size": 4.9, "mean_absolute_difference_in_changes_between_members_as_percent_of_their_mean_size": 9.7}, "r²SCAN-D4 against ωB97M-V": {"on_each_member's_sign": {"agree": 3, "disagree": 0}, "on_each_pair's_order": {"agree": 3, "disagree": 0}, "mean_difference": -0.277, "mean_absolute_difference_as_percent_of_the_mean_size": 4.6, "mean_absolute_difference_in_changes_between_members_as_percent_of_their_mean_size": 5.7}, "B2GP-PLYP-D3(BJ) against ωB97M-V": {"on_each_member's_sign": {"agree": 3, "disagree": 0}, "on_each_pair's_order": {"agree": 3, "disagree": 0}, "mean_difference": -0.0733, "mean_absolute_difference_as_percent_of_the_mean_size": 1.2, "mean_absolute_difference_in_changes_between_members_as_percent_of_their_mean_size": 0.4}, "CCSD(T) against ωB97M-V": {"on_each_member's_sign": {"agree": 3, "disagree": 0}, "on_each_pair's_order": {"agree": 3, "disagree": 0}, "mean_difference": 0.0833, "mean_absolute_difference_as_percent_of_the_mean_size": 1.4, "mean_absolute_difference_in_changes_between_members_as_percent_of_their_mean_size": 0.4}}}, {"quantity": "the adiabatic electron affinity, in eV", "methods_and_checks": ["Single points in PySCF, in a triple-zeta basis with diffuse functions (quadruple zeta for CCSD(T)), on ωB97X-D3(BJ) structures, with a shared spin–orbit shift and, unless the value is vertical, zero-point energy. A member may never have been made. Each ion has the lowest form that any start reached. Other isomers weren't searched for, and may lie lower. The check that follows covers only the members that are marked as within it. On 36 measured adiabatic electron affinities of transition metals' compounds (mostly oxides and carbonyls, with only two halides), ωB97M-V is off by a mean of 0.20 eV (9.8%), which passes the limit of 12% that was set beforehand, as do its trends."], "members": [{"member": "YH3", "ωB97M-V": 0.72, "PBE0-D3(BJ)": 0.9, "r²SCAN-D4": 0.97, "B2GP-PLYP-D3(BJ)": 0.84, "CCSD(T)": 0.89}, {"member": "YH(vinyl)2", "note": "YH(vinyl)2 has 2 further Y–C contacts at a bonding distance (2.62 Å) and 2 further Y–H contacts at a bonding distance (2.32, 2.33 Å).", "ωB97M-V": 0.38, "PBE0-D3(BJ)": 0.57, "r²SCAN-D4": 0.6, "B2GP-PLYP-D3(BJ)": 0.5, "CCSD(T)": 0.56}, {"member": "Y(vinyl)3", "note": "Y(vinyl)3 has 3 further Y–C contacts at a bonding distance (2.63, 2.64 Å) and 3 further Y–H contacts at a bonding distance (2.33, 2.35 Å).", "ωB97M-V": 0.2, "PBE0-D3(BJ)": 0.4, "r²SCAN-D4": 0.39, "B2GP-PLYP-D3(BJ)": 0.36, "CCSD(T)": 0.41}], "agreement": {"margin": 0.05, "all methods": {"on_each_member's_sign": {"agree": 3, "disagree": 0}, "on_each_pair's_order": {"agree": 3, "disagree": 0}}, "PBE0-D3(BJ) against ωB97M-V": {"on_each_member's_sign": {"agree": 3, "disagree": 0}, "on_each_pair's_order": {"agree": 3, "disagree": 0}, "mean_difference": 0.19, "mean_absolute_difference_as_percent_of_the_mean_size": 43.8, "mean_absolute_difference_in_changes_between_members_as_percent_of_their_mean_size": 3.8}, "r²SCAN-D4 against ωB97M-V": {"on_each_member's_sign": {"agree": 3, "disagree": 0}, "on_each_pair's_order": {"agree": 3, "disagree": 0}, "mean_difference": 0.22, "mean_absolute_difference_as_percent_of_the_mean_size": 50.8, "mean_absolute_difference_in_changes_between_members_as_percent_of_their_mean_size": 11.5}, "B2GP-PLYP-D3(BJ) against ωB97M-V": {"on_each_member's_sign": {"agree": 3, "disagree": 0}, "on_each_pair's_order": {"agree": 3, "disagree": 0}, "mean_difference": 0.133, "mean_absolute_difference_as_percent_of_the_mean_size": 30.8, "mean_absolute_difference_in_changes_between_members_as_percent_of_their_mean_size": 7.7}, "CCSD(T) against ωB97M-V": {"on_each_member's_sign": {"agree": 3, "disagree": 0}, "on_each_pair's_order": {"agree": 3, "disagree": 0}, "mean_difference": 0.187, "mean_absolute_difference_as_percent_of_the_mean_size": 43.1, "mean_absolute_difference_in_changes_between_members_as_percent_of_their_mean_size": 7.7}}}, {"quantity": "the peak of the total cross section for ionisation by electrons, in Å²", "methods_and_checks": ["The binary-encounter-Bethe (BEB) model, on PySCF's Hartree–Fock orbitals with its threshold moved to DFT's ionisation energy, or on G₀W₀'s levels from ωB97X-D3(BJ). Both have core potentials beyond Ne. On 1 measured peak cross section of a transition metal's compound, BEB on Hartree–Fock's levels is off by 0.30 Å² (2.0%), but that is too few to judge."], "members": [{"member": "YH3", "BEB on Hartree–Fock's levels": 6.95, "BEB on G₀W₀'s levels": 7.14}, {"member": "YH(vinyl)2", "note": "YH(vinyl)2 has 2 further Y–C contacts at a bonding distance (2.62 Å) and 2 further Y–H contacts at a bonding distance (2.32, 2.33 Å).", "BEB on Hartree–Fock's levels": 14.8, "BEB on G₀W₀'s levels": 16.3}, {"member": "Y(vinyl)3", "note": "Y(vinyl)3 has 3 further Y–C contacts at a bonding distance (2.63, 2.64 Å) and 3 further Y–H contacts at a bonding distance (2.33, 2.35 Å).", "BEB on Hartree–Fock's levels": 19.2, "BEB on G₀W₀'s levels": 21.3}], "agreement": {"BEB on G₀W₀'s levels against BEB on Hartree–Fock's levels": {"on_each_member's_sign": {"agree": 3, "disagree": 0}, "on_each_pair's_order": {"agree": 3, "disagree": 0}, "mean_difference": 1.26, "mean_absolute_difference_as_percent_of_the_mean_size": 9.3, "mean_absolute_difference_in_changes_between_members_as_percent_of_their_mean_size": 15.6}}}, {"quantity": "the mean static electronic polarisability, in Å³", "methods_and_checks": ["ωB97M-V without its VV10 term, in PySCF, with all electrons in x2c-TZVPPall and diffuse functions. The polarisability is the electronic part alone, from the dipole in small static fields. The check that follows covers only the members that are marked as within it. On 16 measured polarisabilities (of hydrides, halides, three metallocenes and OsO4), ωB97M-V is off by a mean of 0.31 Å³ (3.6%), which passes the limit of 6% that was set beforehand, as do its trends."], "members": [{"member": "YH3", "ωB97M-V": 7.7}, {"member": "YH(vinyl)2", "note": "YH(vinyl)2 has 2 further Y–C contacts at a bonding distance (2.62 Å) and 2 further Y–H contacts at a bonding distance (2.32, 2.33 Å).", "ωB97M-V": 13.6}, {"member": "Y(vinyl)3", "note": "Y(vinyl)3 has 3 further Y–C contacts at a bonding distance (2.63, 2.64 Å) and 3 further Y–H contacts at a bonding distance (2.33, 2.35 Å).", "ωB97M-V": 16.6}]}]}